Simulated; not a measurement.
{"material": "amorphous Zr₇₂Ti₁₈N₁₀", "nominal_atomic_percent": {"N": 10.0, "Ti": 18.0, "Zr": 72.0}, "how_its_cells_were_made": "The learned potential PET-MAD-S 1.6 cooled 6 melts of about 100 atoms (starting temperature 3200 to 3400 K) at 73 to 680 K/ps, with its pressure corrected to DFT's, to 45% of their starting temperature, and then to 300 K in a few ps. VASP, in r²SCAN at one k-point, without spin, then relaxed each glass's atoms and volume at 0 K. Springs keep nitrogen atoms from pairing while a cell is hot, so a real melt might lose that nitrogen as gas. So fast a quench leaves more disorder than a real glass has, and the composition may really crystallise or unmix.", "cell": "Number 6 of 6. One cell's values scatter about the glass's.", "atoms_in_the_cell": {"N": 10, "Ti": 18, "Zr": 72}, "structure": {"method": "A learned potential's quench, relaxed in r²SCAN by VASP.", "cubic_cell_side_angstrom": 12.688, "positions_angstrom": {"N": [[9.6, 3.55, 10.02], [0.01, 12.16, 3.18], [1.23, 0.53, 11.69], [10.59, 11.76, 6.95], [1.38, 7.08, 0.02], [8.2, 12.68, 9.28], [2.43, 1.82, 5.96], [12.39, 3.09, 7.05], [9.61, 6.26, 10.24], [6.36, 3.9, 12.61]], "Ti": [[8.57, 12.46, 7.17], [9.05, 3.11, 3.57], [9.83, 0.77, 1.43], [10.3, 7.18, 11.92], [3.56, 12.64, 1.73], [5.53, 6.23, 5.11], [6.0, 2.77, 10.95], [12.42, 5.92, 0.56], [9.98, 2.33, 11.64], [8.75, 2.21, 6.29], [9.24, 5.0, 8.6], [8.32, 2.11, 9.25], [1.3, 6.24, 5.14], [6.77, 4.86, 1.7], [6.15, 0.3, 9.17], [5.69, 2.62, 8.2], [6.21, 1.11, 5.86], [10.91, 7.31, 9.03]], "Zr": [[10.45, 12.39, 9.15], [3.44, 1.18, 10.85], [8.05, 10.78, 1.76], [0.76, 2.64, 11.34], [6.15, 3.23, 3.88], [4.63, 10.09, 1.7], [5.51, 12.46, 12.25], [8.39, 6.11, 3.93], [10.61, 4.18, 6.06], [0.92, 0.7, 1.42], [6.44, 8.9, 3.89], [7.78, 7.5, 9.97], [0.71, 8.02, 7.42], [5.28, 8.63, 7.44], [9.85, 9.73, 7.37], [12.65, 10.98, 7.29], [5.52, 5.87, 11.96], [11.74, 12.61, 11.88], [11.64, 3.04, 1.14], [4.46, 10.79, 9.88], [1.6, 10.59, 2.65], [8.24, 4.74, 11.4], [2.7, 10.17, 6.59], [0.25, 8.9, 4.56], [0.27, 5.1, 7.9], [2.2, 11.29, 12.22], [6.36, 9.4, 12.0], [11.69, 5.36, 3.42], [1.99, 9.53, 9.56], [10.88, 8.08, 2.1], [3.21, 8.3, 12.3], [7.67, 2.34, 0.76], [11.04, 11.34, 4.78], [9.13, 9.1, 4.33], [11.29, 2.63, 8.94], [3.45, 8.23, 4.47], [4.94, 7.0, 2.06], [4.51, 2.87, 0.9], [1.53, 2.22, 7.93], [9.56, 4.92, 1.33], [11.33, 4.87, 10.8], [4.29, 11.42, 4.42], [2.54, 5.15, 12.6], [8.42, 12.65, 11.52], [0.86, 3.23, 5.18], [9.51, 9.83, 12.05], [10.88, 7.14, 5.96], [11.27, 11.12, 1.76], [1.68, 7.23, 2.24], [3.5, 1.74, 3.97], [11.54, 1.4, 3.6], [6.12, 0.34, 2.45], [8.45, 0.14, 4.14], [7.33, 4.45, 6.33], [11.82, 9.97, 10.11], [6.61, 10.9, 6.33], [6.02, 5.4, 8.76], [1.27, 0.04, 5.01], [3.56, 4.88, 3.49], [3.76, 0.38, 7.14], [3.38, 4.11, 9.75], [7.92, 7.38, 6.75], [4.17, 7.42, 9.84], [7.69, 10.51, 9.31], [1.52, 3.57, 2.15], [1.07, 12.52, 9.54], [3.92, 3.54, 6.28], [7.89, 7.56, 1.09], [0.11, 8.92, 0.05], [3.25, 6.24, 7.3], [11.37, 1.12, 6.48], [1.01, 6.8, 10.53]]}}, "density": {"method": "The volume that VASP's r²SCAN gave after the learned potential's quench.", "known_error": "Against 31 measured amorphous metals it was 3% high on average, and its root-mean-square error in a change was 9%.", "g_per_cm3": 6.15}, "resistivity": {"method": "Calculated by the Kubo–Greenwood formula, in r²SCAN without spin, by our plane-wave PAW DFT code, at 500 eV on a shifted 3×3×3 mesh. The formula's delta function is broadened to a half-width of 0.1 eV at 1/e of its height. The conductivity is averaged over the axes. The structure is VASP's relaxed one, with no thermal motion, so the temperature enters only by the Fermi function. Spin–orbit coupling, localisation beyond the cell, and a real sample's impurities, voids and surfaces are left out.", "known_error": "It narrowly missed our bar on 93 measured amorphous metals with under 40% of Mn, Fe and Co. It was about 10% low on average, and the root-mean-square error of the logarithm was 26% (32% among films), against 53% for one constant. By a split made afterwards, the 71 that are based on transition metals give 21% against 28%, with 83% of clearly different pairs in the right order, where our bar is 85%. All ten that measure over 300 µΩ cm came out at 0.4 to 0.7 of that. Only one of the 93 held nitrogen, and none was a boride or phosphide of an early transition metal.", "at_300_k_microohm_cm": 177.0, "at_other_broadenings_microohm_cm": {"0.05 eV": 175.0, "0.2 eV": 178.0, "0.4 eV": 168.0}, "notes_on_the_results": {"cautions": ["Among the checked alloys that were calculated at 100 to 200 µΩ cm, one constant did as well as this method (22%), so a small difference from another such alloy may not be real."]}}, "density_of_states": {"method": "Our sums over the same levels, in r²SCAN without spin, by our plane-wave PAW DFT code, each broadened by exp(−x²/s²) with s = 0.15 eV, and counting both spins.", "known_error": "It wasn't checked against measurements. A measured Sommerfeld coefficient is larger than the bare one, by the electrons' coupling to vibrations and spins.", "at_the_fermi_level_per_ev_and_atom": 1.0}, "run_times": ["r²SCAN ground state and Kubo–Greenwood sums in our DFT code (100 atoms): 325 s on 16 vCPUs (AMD EPYC)."]}